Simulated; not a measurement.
{"material": "amorphous Ge₂₃Sb₂₃Te₅₄", "nominal_atomic_percent": {"Ge": 23.0, "Sb": 23.0, "Te": 54.0}, "how_its_cells_were_made": "A learned potential (a NEP) cooled 6 melts of about 100 atoms (starting temperature 1200 K) at 0.7 to 6.3 K/ps, under 0.3 GPa, and another, PET-MAD, annealed them. VASP, in r²SCAN+rVV10 without spin, then relaxed each glass's atoms and volume at 0 K. The melts were cooled under a load, which was chosen to bring six trial glasses near their measured densities. So fast a quench leaves more disorder than a real glass has, and the composition may really crystallise or unmix.", "cell": "Number 6 of 6. One cell's values scatter about the glass's.", "atoms_in_the_cell": {"Ge": 24, "Sb": 24, "Te": 56}, "structure": {"method": "A learned potential's quench, last relaxed in r²SCAN+rVV10 by our DFT code.", "cubic_cell_side_angstrom": 15.192, "positions_angstrom": {"Ge": [[1.9, 14.81, 4.32], [2.25, 9.74, 8.99], [10.69, 0.28, 1.6], [5.12, 9.47, 11.29], [0.6, 11.27, 4.89], [6.97, 4.86, 0.55], [13.79, 8.31, 6.34], [6.81, 8.93, 13.15], [9.27, 1.38, 13.31], [14.1, 2.53, 10.16], [6.22, 10.49, 3.19], [9.65, 7.15, 2.36], [8.24, 11.63, 10.08], [4.27, 13.7, 2.75], [2.28, 7.72, 3.74], [2.3, 11.05, 1.65], [13.99, 0.56, 15.01], [13.82, 15.1, 7.12], [2.62, 7.07, 1.23], [3.75, 5.29, 7.43], [6.95, 4.35, 6.52], [2.01, 1.37, 8.14], [11.82, 14.95, 5.48], [13.55, 12.28, 12.85]], "Sb": [[4.73, 1.33, 7.75], [1.64, 14.46, 9.78], [13.15, 7.37, 3.86], [12.59, 11.99, 8.6], [1.8, 9.51, 12.96], [10.07, 12.52, 13.82], [8.36, 13.91, 4.69], [0.16, 4.61, 1.53], [12.55, 3.71, 12.12], [10.3, 2.04, 5.39], [6.71, 7.26, 9.11], [12.58, 3.9, 1.69], [4.9, 14.15, 9.73], [8.11, 4.63, 11.83], [4.98, 14.79, 13.43], [1.2, 5.56, 13.12], [3.25, 4.79, 15.05], [12.09, 9.7, 0.64], [12.11, 4.72, 4.41], [4.16, 12.44, 7.45], [1.3, 14.56, 0.26], [9.91, 1.47, 9.62], [14.76, 7.02, 9.86], [7.47, 8.01, 5.29]], "Te": [[6.31, 10.22, 9.0], [4.91, 7.68, 6.63], [1.24, 3.52, 9.44], [0.08, 7.12, 0.08], [8.06, 1.85, 7.12], [5.83, 4.32, 9.03], [10.58, 13.57, 7.39], [11.15, 7.01, 0.24], [7.44, 11.62, 12.6], [1.88, 1.56, 2.24], [12.51, 2.19, 8.01], [9.4, 4.92, 3.62], [10.56, 8.92, 4.01], [12.44, 7.38, 8.36], [6.92, 13.05, 2.39], [3.43, 7.63, 10.47], [10.25, 4.31, 9.92], [14.96, 3.18, 13.69], [3.42, 11.44, 11.69], [4.47, 3.56, 5.44], [0.36, 9.45, 2.8], [7.25, 7.53, 1.29], [13.1, 10.85, 5.98], [7.39, 10.85, 5.6], [2.38, 0.57, 13.08], [7.61, 13.88, 8.88], [3.7, 11.01, 4.06], [5.61, 5.82, 2.84], [5.75, 1.93, 14.98], [14.34, 15.15, 10.8], [1.29, 12.81, 7.45], [13.65, 1.36, 2.46], [15.12, 13.31, 3.26], [8.97, 7.07, 7.44], [9.55, 10.93, 0.93], [0.53, 5.59, 4.19], [1.14, 8.05, 6.95], [5.43, 5.78, 13.6], [10.95, 13.38, 3.43], [0.43, 11.55, 14.4], [9.66, 3.85, 14.2], [5.08, 14.54, 5.72], [15.1, 9.79, 10.43], [3.75, 9.18, 0.15], [8.54, 14.76, 15.08], [7.4, 1.62, 11.52], [10.47, 10.28, 9.47], [11.96, 10.06, 13.04], [8.57, 1.27, 3.29], [11.31, 0.42, 12.07], [0.53, 1.5, 5.93], [13.0, 6.52, 12.09], [12.67, 13.32, 0.08], [4.52, 12.72, 0.08], [4.78, 1.36, 2.28], [8.64, 7.64, 11.53]]}}, "density": {"method": "The volume that VASP's r²SCAN+rVV10 gave after the learned potential's quench.", "known_error": "It was about 4% under the measured density in 32 chalcogenide glasses and films.", "g_per_cm3": 5.59}, "thermal_conductivity": {"method": "Calculated by the harmonic theory of Allen and Feldman, in r²SCAN+rVV10 without spin, by our plane-wave PAW DFT code. That relaxed the cell's atoms again at its volume, to 0.003 eV/Å, and found its force constants by perturbation theory, at 300 eV and Γ. They were interpolated to 4×4×4 wavevectors, with the long-ranged forces of the Born charges. A mode's diffusivity sums its couplings to the others by the heat flux, and we gave that sum's delta function a Gaussian's standard deviation of 0.27 meV, which is four spacings of the lower half of the modes. The modes have Bose–Einstein statistics, and the structure is frozen at every temperature. Anharmonicity, the long free paths of sound waves, any electrons' heat and a film's interfaces are left out.", "known_error": "It usually reads low, and it failed its check on changes. For about 35 chalcogenide glasses and films at room temperature, it gave a median of about 0.75 of the measured value, and 0.6 to 1.15 for eight in ten. Most bulk selenides read about 0.7, as did Ge₂Sb₂Te₅, the best-measured film, while one laboratory's films and two Te-rich glasses mostly read high. It followed the changes among bulk Ge–Ga–Se glasses, but among like tellurides it did worse than assuming none. Other temperatures are unchecked, and many such glasses soften or crystallise below 600 K.", "at_300_k_w_per_m_k": 0.145, "along_x_y_and_z_at_300_k_w_per_m_k": [0.153, 0.147, 0.137], "by_temperature_w_per_m_k": {"100 K": 0.137, "150 K": 0.142, "200 K": 0.144, "250 K": 0.145, "300 K": 0.145, "400 K": 0.146, "500 K": 0.146, "600 K": 0.146}}, "dielectric_response": {"method": "Perturbation theory in r²SCAN+rVV10 by our DFT code, on one shifted k-point, with the ions' part from the harmonic modes at Γ. One soft mode can dominate that part in a cell.", "known_error": "These weren't checked against measurements, and defect levels in a quenched cell's gap can inflate them. In 99 chalcogenide cells the electronic constant was a median 6% above that of a method in VASP, and the static one 9%. In this cell, the program warned that the k-points may be too few for this response.", "electronic_dielectric_constant": 18.7, "static_dielectric_constant": 39.0, "mean_born_charges_e": {"Ge": 2.08, "Sb": 2.56, "Te": -1.99}}, "notes_on_the_results": {"remarks": ["5 of the 6 melts showed Bragg peaks at first, and ended amorphous only when cooled again, faster."]}, "run_times": ["r²SCAN+rVV10 relaxation, perturbation theory with a field and Allen–Feldman sums in our DFT code (104 atoms): 3,429 s on 16 vCPUs (AMD EPYC)."]}